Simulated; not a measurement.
{"formula": "SrZnS2", "space_group": "Pnma", "property": "band gap under pressure", "method": {"name": "r²SCAN, from cells of slightly less and more volume with the shape and atoms relaxed, at 0 K", "program": "dft", "known_error": "In our tests of r²SCAN on nine mostly stiff crystals without moments, the gap's dE/d ln V was on average 1.0 eV from the measured one and its dE/dP 7 meV per GPa, though a soft crystal's error per GPa can be many times that."}, "notes": ["The remaining notes are on the crystal's structure and ground state.", "The gap in r²SCAN is typically 20 to 30% too narrow, by our tests."], "structure": {"cell": {"a": 6.774, "b": 3.914, "c": 14.309}, "sites": [["Sr", "4c", 0.0612, 0.25, 0.161], ["Zn", "4c", 0.3823, 0.25, 0.9362], ["S", "4c", 0.2259, 0.25, 0.5247], ["S", "4c", 0.2493, 0.25, 0.7932]], "relaxed_in": "r²SCAN", "starting_structure": "a calculated one from the Alexandria database"}, "values": {"gap_slope_with_pressure_meV_per_GPa": -105, "gap_slope_with_log_volume_eV": 4.58, "least_direct_gap_slope_with_log_volume_eV": 4.58, "hydrostatic_bulk_modulus_GPa": 43.7}, "ground_state": {"method": "r²SCAN", "program": "dft", "energy_above_hull_meV_per_atom": 82, "band_gap_eV": 3.11, "magnetic_order": "none"}, "notes_on_the_results": {"notes": ["With 2% less and more volume (steps of 0.02 in ln V), and the shape and atoms relaxed, the pressure changes by +0.94 and −0.81 GPa, which is a bulk modulus of 43.7 GPa. Each 1% of volume changes a by 0.44%, b by 0.19% and c by 0.37%.", "The r²SCAN gap changes by −94 meV when squeezed and by +90 meV when stretched, so dE/d ln V is 4.58 eV and dE/dP is −104.7 meV per GPa.", "The gap stays direct, so the least direct gap has nearly the same slope."]}, "run_times": {"this_property": ["r²SCAN relaxation in a fixed cell, 6 runs (16 atoms, 112 k-points): from 11 s (3 steps) to 45 s (4 steps) on 16 vCPUs, summing to 2.2 min.", "r²SCAN single point with band energies, 3 runs (16 atoms, 24 k-points, bands at 39 k-points): 7 to 8 s each on 16 vCPUs (AMD EPYC), summing to 22 s.", "Together these used 41 vCPU-minutes."]}}